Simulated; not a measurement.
{"formula": "CoV3Sb2(PO4)6", "space_group": "P1", "property": "Bader charges", "method": {"name": "r²SCAN+U (U = 2.3 eV on Co and 1 eV on V), with Bader's analysis of the density", "program": "our DFT code", "known_error": "In our tests on over 100 crystals, our DFT code's and VASP's mean charges of an element differed by 0.01 e in the median, and by about 0.3 e at most, in perchlorates, where our DFT code's match a calculation with all the electrons."}, "notes": ["Sites are numbered by element in the order of the structure's list, and are given only where an element's atoms differ by 0.05 e or more.", "A Bader charge is not an oxidation state: in a salt it's usually smaller, and in an alloy it also counts how the atoms share the space.", "Our own script averages the atoms' charges, and gives any maximum of the density on a bond between two like atoms of a non-metal or metalloid to those atoms.", "The values leave out spin–orbit coupling.", "The remaining notes are on the crystal's structure and ground state.", "In our tests on oxides, the gap in r²SCAN with a U missed measured ones by 0.5 eV on average, and was about as often too wide as too narrow.", "r²SCAN+U can choose the wrong magnetic order, or give one to a crystal that really has none.", "With a U, an order of the d orbitals can distort a crystal far more than it really does."], "caution": "The crystal's structure or ground state is in some doubt; see the notes after the results.", "structure": {"cell": {"a": 8.49, "b": 8.493, "c": 8.953, "alpha": 61.99, "beta": 61.84, "gamma": 60.06}, "sites": [["Co", "1a", 0, 0, 0], ["V", "1a", 0.3096, 0.3046, 0.0791], ["V", "1a", 0.5055, 0.5046, 0.4824], ["V", "1a", 0.8127, 0.8044, 0.5734], ["Sb", "1a", 0.1371, 0.1369, 0.5861], ["Sb", "1a", 0.637, 0.6358, 0.0852], ["P", "1a", 0.1223, 0.409, 0.7665], ["P", "1a", 0.2047, 0.9075, 0.2637], ["P", "1a", 0.4155, 0.7017, 0.7622], ["P", "1a", 0.6266, 0.2044, 0.2575], ["P", "1a", 0.7017, 0.1178, 0.7648], ["P", "1a", 0.9102, 0.622, 0.2609], ["O", "1a", 0.0581, 0.842, 0.4349], ["O", "1a", 0.0974, 0.4548, 0.2369], ["O", "1a", 0.1389, 0.2138, 0.7689], ["O", "1a", 0.1549, 0.3767, 0.9313], ["O", "1a", 0.2021, 0.0919, 0.2525], ["O", "1a", 0.2079, 0.8989, 0.0971], ["O", "1a", 0.2187, 0.8755, 0.7654], ["O", "1a", 0.2836, 0.4592, 0.5928], ["O", "1a", 0.3919, 0.5364, 0.9261], ["O", "1a", 0.4115, 0.7478, 0.2831], ["O", "1a", 0.4557, 0.2042, 0.2417], ["O", "1a", 0.4645, 0.6604, 0.5893], ["O", "1a", 0.5378, 0.142, 0.9322], ["O", "1a", 0.5549, 0.4099, 0.2825], ["O", "1a", 0.565, 0.7656, 0.7379], ["O", "1a", 0.6599, 0.2814, 0.5941], ["O", "1a", 0.6697, 0.053, 0.4241], ["O", "1a", 0.752, 0.5531, 0.2812], ["O", "1a", 0.7636, 0.9282, 0.7423], ["O", "1a", 0.7949, 0.2141, 0.089], ["O", "1a", 0.856, 0.6509, 0.4357], ["O", "1a", 0.8775, 0.1344, 0.768], ["O", "1a", 0.8954, 0.7982, 0.1002], ["O", "1a", 0.9312, 0.559, 0.7503]], "relaxed_in": "r²SCAN+U (U = 2.3 eV on Co and 1 eV on V)", "starting_structure": "a calculated one from the Materials Project"}, "values": {"mean_charges_e": {"Co": 1.49, "V": 2.17, "Sb": 2.1, "P": 3.89, "O": -1.48}, "charges_of_unlike_sites_e": {"V1": 2.13, "V2": 2.26, "V3": 2.12, "O1": -1.51, "O2": -1.5, "O3": -1.46, "O4": -1.51, "O5": -1.51, "O6": -1.52, "O7": -1.46, "O8": -1.39, "O9": -1.52, "O10": -1.43, "O11": -1.49, "O12": -1.37, "O13": -1.51, "O14": -1.43, "O15": -1.51, "O16": -1.39, "O17": -1.53, "O18": -1.43, "O19": -1.5, "O20": -1.52, "O21": -1.51, "O22": -1.46, "O23": -1.52, "O24": -1.51}, "mean_basin_volumes_Å3": {"Co": 9.8, "V": 7.6, "Sb": 20.8, "P": 2.9, "O": 15.6}}, "ground_state": {"method": "r²SCAN+U", "program": "our DFT code", "energy_above_hull_meV_per_atom": 62, "magnetic_order": "ferromagnetic", "kind_of_order_is_decided_in_this_method": false}, "notes_on_the_results": {"notes": ["The remaining notes are on the crystal's structure and ground state.", "The crystal's relaxation began in space group R3 with 36 atoms in the primitive cell, and didn't keep that symmetry.", "The magnetic order is undecided, since the lowest states are too close to rank with confidence."]}, "run_times": {"this_property": ["Our DFT code, r²SCAN+U single point with Bader charges (36 atoms, 144 k-points, spin-polarised): 5.6 min on 16 vCPUs (AMD EPYC)."]}}